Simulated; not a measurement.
{"formula": "W2BeB", "space_group": "Amm2", "property": "Bader charges", "method": {"name": "r²SCAN, with Bader's analysis of the density", "program": "our DFT code", "known_error": "In our tests on over 100 crystals, our DFT code's and VASP's mean charges of an element differed by 0.01 e in the median, and by about 0.3 e at most, in perchlorates, where our DFT code's match a calculation with all the electrons."}, "notes": ["Sites are numbered by element in the order of the structure's list, and are given only where an element's atoms differ by 0.05 e or more.", "A Bader charge is not an oxidation state: in a salt it's usually smaller, and in an alloy it also counts how the atoms share the space.", "Our own script averages the atoms' charges, and gives any maximum of the density on a bond between two like atoms of a non-metal or metalloid to those atoms.", "Electrons between the atoms, as in an electride, count as an atom's unless the density has a maximum there.", "The values leave out spin–orbit coupling."], "structure": {"cell": {"a": 3.17, "b": 3.179, "c": 8.57}, "sites": [["W", "2a", 0, 0, 0], ["W", "2b", 0.5, 0, 0.2958], ["Be", "2a", 0, 0, 0.7113], ["B", "2b", 0.5, 0, 0.5815]], "relaxed_in": "r²SCAN", "starting_structure": "a calculated one from the Open Quantum Materials Database"}, "values": {"mean_charges_e": {"W": 0.17, "Be": 1.42, "B": -1.76}, "charges_of_unlike_sites_e": {"W1": 0.44, "W2": -0.11}, "mean_basin_volumes_Å3": {"W": 15.1, "Be": 2.0, "B": 10.9}}, "ground_state": {"method": "r²SCAN", "program": "our DFT code", "energy_above_hull_meV_per_atom": 0, "magnetic_order": "none"}, "run_times": {"this_property": ["Our DFT code, r²SCAN single point with Bader charges (4 atoms, 5,040 k-points): 53 s on 4 vCPUs (Intel Xeon)."]}}